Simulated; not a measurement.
{"material": "amorphous Hf₇₆Y₁₆Al₈ oxide", "family": "amorphous high-κ oxides", "design": {"base": "Hf", "second": "Al", "second_percent": 8, "third": "Y", "third_percent": 16, "fourth": null, "fourth_percent": 0, "nitrogen": 0}, "nominal_atomic_percent": {"Al": 2.78, "Hf": 26.39, "O": 65.28, "Y": 5.56}, "method": "One cell of this glass, which learned potentials quenched from the melt and DFT then relaxed. One cell's values scatter about the glass's. Springs kept the hot anions from pairing. So fast a quench leaves more disorder than a real glass has, and the composition may really crystallise or unmix. VASP then calculated the cells in r²SCAN+rVV10 at one k-point, without spin. A cell counts as relaxed if no force is over 0.15 eV/Å. A learned potential proposes how the ions follow a strain or a field, and directions in which it slides are pinned. That can leave one cell's modulus a fifth too high. The moduli are Voigt's averages, an upper bound. Neighbours are counted within 1.32 times the cation's usual distance to its three nearest anions, and their means are over the cations. The mean bond length averages each kind of bond's median. The formation energy is from the elements' crystals and molecules, whose runs had their own cutoff and k-meshes, with no correction. The electrons' responses are plain r²SCAN's. The spectrum is of independent electrons on a finer mesh, with the empty bands raised by HSE06's shift. Tauc's line is fitted where α is 30,000 to 200,000 per cm, and no gap is given where it ends well below the cells' lowest transitions. The index is at 633 nm, from ε∞ in a finite field, with that spectrum's dispersion.", "check_against_measurements": {"summary": "Against measurements on dense films and bulk glasses of oxides and oxynitrides, this method's mean error, and its root-mean-square error in a change, were: density 1% low and 5% (45 cases); Young's modulus 18% low and 21% (29 cases); index 1% high and 3% (34 cases); dielectric constant κ 3% low and 37% (76 cases); Tauc gap 13% low and 23% (31 cases, and 1 with no value). Over amorphous materials of all sorts, they were 1% high and 2% for 50 bond lengths, and 1% high and 13% for 53 coordination numbers. No formation energy or thermal conductivity was compared.", "properties": {"density": {"bar": "met", "least_change_taken_as_resolved": "12%"}, "Young's modulus": {"bar": "missed, with an error in a change of 21% (23% among films), against a bar of 11% and 64% for predicting no change", "least_change_taken_as_resolved": "26%"}, "refractive index": {"bar": "missed, with an error in a change of 4.1% among films, against a bar of 3.5% and 19% for predicting no change", "least_change_taken_as_resolved": "7%"}, "dielectric constant κ": {"bar": "missed, with an error in a change of 37% (45% among films), against a bar of 15% and 90% for predicting no change", "least_change_taken_as_resolved": "57%"}, "Tauc gap": {"bar": "missed, with an error in a change of 23%, against a bar of 9% and 39% for predicting no change", "least_change_taken_as_resolved": "26%"}, "mean bond length": {"bar": "missed, with an error in a change of 2.7% among films, against a bar of 2% and 22% for predicting no change", "least_change_taken_as_resolved": "4%"}, "mean coordination number": {"bar": "missed, with an error in a change of 13% (15% among films), against a bar of 10% and 69% for predicting no change", "least_change_taken_as_resolved": "17%"}}}, "atoms_in_the_cell": {"Al": 3, "Hf": 26, "O": 64, "Y": 5}, "density_g_per_cm3": 8.297, "youngs_modulus_gpa": 141.085, "mean_coordination": 6.176, "mean_bond_length_angstrom": 2.121, "formation_energy_ev_per_atom": -3.699, "bulk_modulus_gpa": 126.387, "shear_modulus_gpa": 53.687, "failures": [], "structure_from_the_learned_potential": {"cubic_cell_side_angstrom": 10.774, "positions_angstrom": {"Al": [[1.343, 5.771, 9.63], [2.398, 5.006, 1.287], [10.104, 3.747, 0.601]], "Hf": [[8.946, 9.745, 5.185], [3.351, 0.032, 9.582], [4.897, 8.186, 7.186], [1.916, 2.852, 9.967], [6.14, 4.685, 4.132], [6.117, 9.304, 0.822], [9.115, 0.627, 9.781], [9.222, 9.809, 1.781], [2.807, 2.748, 4.222], [6.883, 5.176, 7.257], [3.504, 6.287, 5.049], [9.716, 2.796, 4.016], [9.411, 6.323, 5.476], [7.84, 8.133, 8.565], [0.922, 4.133, 6.442], [6.433, 8.08, 3.852], [7.416, 3.924, 10.033], [0.392, 8.875, 9.98], [0.883, 0.787, 7.025], [6.346, 1.296, 4.515], [5.708, 0.569, 7.532], [0.664, 7.794, 3.145], [1.225, 8.13, 6.83], [8.627, 1.944, 7.043], [3.204, 8.089, 1.233], [7.721, 1.981, 1.744]], "O": [[0.45, 6.115, 6.562], [2.098, 2.279, 6.106], [2.317, 9.219, 10.613], [3.135, 7.189, 7.089], [4.15, 9.771, 8.021], [4.826, 10.66, 0.23], [0.783, 2.189, 3.657], [1.738, 10.066, 5.87], [4.848, 8.806, 2.494], [2.044, 1.349, 8.639], [9.408, 0.984, 2.454], [7.774, 10.758, 0.604], [7.608, 8.615, 2.214], [9.704, 0.01, 6.681], [8.223, 3.732, 8.016], [7.892, 7.852, 5.211], [8.489, 1.331, 4.962], [8.751, 2.443, 10.724], [4.53, 5.831, 3.472], [3.435, 3.943, 0.023], [4.78, 8.186, 5.169], [10.296, 4.504, 4.921], [3.143, 1.009, 3.174], [1.479, 4.361, 8.512], [6.598, 2.073, 6.463], [2.008, 9.323, 2.491], [2.694, 1.292, 0.356], [7.017, 6.236, 3.141], [9.363, 3.69, 2.197], [10.171, 9.519, 3.564], [9.088, 5.004, 10.603], [9.342, 9.365, 9.13], [0.864, 4.802, 0.305], [5.279, 5.468, 5.93], [4.878, 2.952, 4.169], [7.584, 0.858, 8.508], [7.336, 3.034, 3.501], [7.436, 8.071, 10.482], [7.046, 10.051, 4.426], [2.082, 6.598, 2.218], [6.669, 9.357, 7.481], [6.628, 5.451, 0.349], [4.858, 0.334, 5.606], [8.426, 6.513, 7.536], [10.326, 8.092, 1.154], [2.748, 6.386, 10.63], [5.856, 4.324, 8.772], [1.135, 9.685, 8.266], [2.425, 4.638, 5.185], [2.742, 3.71, 2.443], [1.978, 7.688, 4.754], [5.963, 6.904, 8.281], [6.128, 0.928, 2.5], [10.548, 10.546, 0.352], [10.202, 8.268, 5.948], [10.434, 2.495, 6.236], [6.302, 2.824, 0.579], [4.853, 7.898, 0.082], [10.238, 1.602, 8.538], [0.63, 7.187, 8.95], [7.752, 4.92, 5.437], [0.467, 2.394, 0.441], [4.651, 1.423, 8.864], [9.861, 6.684, 3.496]], "Y": [[1.149, 0.873, 1.943], [4.847, 5.792, 10.028], [8.341, 6.456, 1.377], [3.324, 9.913, 4.357], [4.432, 2.044, 1.426]]}}, "structure_relaxed_by_dft": {"cubic_cell_side_angstrom": 10.74, "positions_angstrom": {"Al": [[1.321, 5.752, 9.593], [2.392, 5.0, 1.29], [10.068, 3.733, 0.593]], "Hf": [[8.892, 9.702, 5.191], [3.32, 0.051, 9.563], [4.904, 8.208, 7.156], [1.917, 2.858, 9.951], [6.132, 4.637, 4.109], [6.093, 9.296, 0.827], [9.09, 0.622, 9.745], [9.191, 9.768, 1.781], [2.781, 2.729, 4.209], [6.863, 5.149, 7.22], [3.511, 6.26, 5.045], [9.667, 2.769, 4.008], [9.386, 6.285, 5.464], [7.827, 8.106, 8.515], [0.923, 4.107, 6.421], [6.403, 8.012, 3.823], [7.389, 3.919, 10.001], [0.388, 8.842, 9.953], [0.874, 0.773, 7.013], [6.328, 1.255, 4.495], [5.675, 0.614, 7.532], [0.659, 7.773, 3.152], [1.223, 8.092, 6.817], [8.592, 1.943, 7.023], [3.19, 8.072, 1.231], [7.703, 1.96, 1.73]], "O": [[0.466, 6.091, 6.533], [2.087, 2.264, 6.098], [2.295, 9.221, 10.596], [3.149, 7.187, 7.077], [4.165, 9.772, 8.03], [4.81, 10.647, 0.226], [0.784, 2.178, 3.651], [1.729, 10.028, 5.852], [4.821, 8.776, 2.492], [2.017, 1.353, 8.624], [9.382, 0.978, 2.465], [7.758, 10.732, 0.601], [7.578, 8.57, 2.202], [9.665, 10.733, 6.691], [8.202, 3.72, 7.996], [7.846, 7.799, 5.208], [8.45, 1.271, 4.967], [8.727, 2.44, 10.689], [4.541, 5.845, 3.449], [3.439, 3.973, 0.031], [4.772, 8.142, 5.15], [10.278, 4.485, 4.893], [3.134, 0.989, 3.165], [1.483, 4.354, 8.476], [6.562, 2.098, 6.428], [1.979, 9.298, 2.486], [2.693, 1.319, 0.371], [7.026, 6.176, 3.129], [9.328, 3.689, 2.189], [10.117, 9.477, 3.564], [9.074, 4.995, 10.548], [9.32, 9.343, 9.094], [0.864, 4.775, 0.301], [5.259, 5.393, 5.892], [4.87, 2.917, 4.078], [7.537, 0.882, 8.498], [7.351, 2.982, 3.516], [7.407, 8.077, 10.426], [7.006, 9.986, 4.386], [2.077, 6.576, 2.221], [6.678, 9.358, 7.435], [6.602, 5.455, 0.331], [4.836, 0.32, 5.599], [8.42, 6.473, 7.508], [10.296, 8.055, 1.143], [2.709, 6.4, 10.588], [5.831, 4.316, 8.736], [1.146, 9.66, 8.247], [2.428, 4.611, 5.166], [2.718, 3.7, 2.44], [1.982, 7.66, 4.747], [5.962, 6.895, 8.215], [6.118, 0.893, 2.481], [10.511, 10.513, 0.353], [10.169, 8.234, 5.925], [10.386, 2.475, 6.188], [6.286, 2.847, 0.608], [4.827, 7.895, 0.065], [10.198, 1.624, 8.507], [0.605, 7.161, 8.906], [7.744, 4.864, 5.413], [0.45, 2.376, 0.435], [4.608, 1.475, 8.855], [9.819, 6.665, 3.485]], "Y": [[1.15, 0.859, 1.938], [4.819, 5.793, 9.972], [8.337, 6.427, 1.375], [3.315, 9.864, 4.34], [4.425, 2.062, 1.459]]}}, "run_times": ["melt and quench on the learned potential PET-MAD-S 1.6 (with VASP's single points, to correct its pressure), 6 runs (98 atoms): 5,998 to 8,536 s each on 4 vCPUs (AMD EPYC).", "r²SCAN+rVV10 relaxation in VASP, 6 runs (98 atoms): 480 to 956 s each on 16 vCPUs (AMD EPYC).", "r²SCAN response to a field in VASP, 4 runs (98 atoms): 788 to 2,147 s each on 16 vCPUs (AMD EPYC, Intel Xeon).", "r²SCAN+rVV10 force constants in VASP, 4 runs (98 atoms): 726 to 1,003 s each on 16 vCPUs (AMD EPYC, Intel Xeon).", "r²SCAN+rVV10 elastic constants in VASP, 6 runs (98 atoms): 943 to 1,438 s each on 16 vCPUs (AMD EPYC).", "HSE06 levels in VASP, 4 runs (98 atoms): 186 to 471 s each on 16 vCPUs (AMD EPYC, Intel Xeon).", "r²SCAN optical spectrum in VASP, 4 runs (98 atoms): 691 to 908 s each on 16 vCPUs (AMD EPYC)."]}